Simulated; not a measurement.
{"material": "VNi2", "structure_type": "space group Immm", "space_group": "Immm (71)", "method": "Plane-wave PAW DFT, on a perfect, fully ordered crystal. r²SCAN, PBEsol and RPBE each relaxed it at 0 K within its space group, and searched its primitive cell for a lower electronic or magnetic state. Each keeps its own lattice. The main method is r²SCAN, whose lattice and moments any further method takes, with no such search. Spin–orbit coupling is left out unless it's named. Each film or square line is a flawless single crystal at 295 K, with the bulk's bands, and with walls that are assumed to scatter every electron diffusely. Grain boundaries, liners, surface states and confinement are left out, so the narrowest widths only show that model's limit. It's solved in the relaxation-time approximation, in which each state takes the transport time of the nearest patch of the Fermi surface in the bulk's full Boltzmann solution for scattering by phonons. A mean is over 192 evenly spread orientations, as for long grains in series.", "lab_check": "This model passed its lab check on elemental metals' films. With diffuse faces the main method differed from 16 measured rises in resistivity of thin single-crystal films, of 6 elemental metals and nearly all from one laboratory, by 39% on average (12 too low), where our limit for passing is 50%, and gave about half of the one magnet's. It differed from 12 less certain values by a factor of 1.5 on average. An earlier study of this model missed a stricter limit on more films. Lines are unchecked. No compound has a firm check.", "conventional_cell_by_method": {"r²SCAN": {"a_A": 2.502, "b_A": 3.5327, "c_A": 7.534}, "PBEsol": {"a_A": 2.4956, "b_A": 3.5206, "c_A": 7.505}, "RPBE": {"a_A": 2.561, "b_A": 3.5846, "c_A": 7.684}}, "primitive_cell_in_r²SCAN": {"vectors_A": [[-1.251, 1.7664, 3.767], [1.251, -1.7664, 3.767], [1.251, 1.7664, -3.767]], "fractional_sites": [["V", 0.0, 0.0, 0.0], ["Ni", 0.3318, 0.3318, 0.0], ["Ni", 0.6682, 0.6682, 0.0]]}, "largest_difference_from_a_fuller_solution_on_the_Cartesian_axes_at_5_to_20_nm_percent": {"r²SCAN": 4.3, "PBEsol": 4.2, "RPBE": 4.3}, "widths_nm": [2, 3, 4, 5, 7, 10, 15, 20, 30, 50], "mean_resistivity_uohm_cm": {"r²SCAN": {"bulk": 21.9, "film": [50.7, 41.8, 37.1, 34.2, 30.7, 28.0, 25.9, 24.8, 23.8, 23.0], "line": [82.1, 62.2, 52.2, 46.1, 39.1, 33.8, 29.7, 27.6, 25.6, 24.1]}, "PBEsol": {"bulk": 20.1, "film": [46.6, 38.4, 34.1, 31.4, 28.2, 25.7, 23.7, 22.8, 21.8, 21.1], "line": [75.7, 57.3, 48.0, 42.4, 35.9, 31.0, 27.2, 25.3, 23.5, 22.1]}, "RPBE": {"bulk": 24.2, "film": [52.1, 43.4, 38.8, 35.9, 32.5, 29.9, 27.9, 26.9, 26.0, 25.2], "line": [81.9, 62.8, 53.1, 47.2, 40.5, 35.4, 31.5, 29.6, 27.7, 26.2]}}, "least_and_most_of_the_orientations_tried_in_r²SCAN_uohm_cm": {"film": {"5 nm": [11.3, 76.3], "10 nm": [10.2, 59.7], "20 nm": [9.65, 50.9]}, "line": {"5 nm": [15.7, 104.0], "10 nm": [12.3, 72.8], "20 nm": [10.7, 57.3]}}, "by_top_face_in_r²SCAN_uohm_cm": {"(001), with the current along [100]": {"film": {"5 nm": 11.3, "10 nm": 10.2, "20 nm": 9.65}, "line": {"5 nm": 15.7, "10 nm": 12.3, "20 nm": 10.7}}, "(001), with the current at right angles to [100]": {"film": {"5 nm": 19.2, "10 nm": 16.4, "20 nm": 15.0}, "line": {"5 nm": 27.8, "10 nm": 20.5, "20 nm": 16.9}}, "(100), with the current along [010]": {"film": {"5 nm": 22.2, "10 nm": 17.9, "20 nm": 15.7}, "line": {"5 nm": 27.8, "10 nm": 20.5, "20 nm": 16.9}}, "(100), with the current at right angles to [010]": {"film": {"5 nm": 70.2, "10 nm": 56.6, "20 nm": 49.6}, "line": {"5 nm": 104.0, "10 nm": 72.7, "20 nm": 57.3}}, "(010), with the current along [100]": {"film": {"5 nm": 13.6, "10 nm": 11.3, "20 nm": 10.2}, "line": {"5 nm": 15.7, "10 nm": 12.3, "20 nm": 10.7}}, "(010), with the current at right angles to [100]": {"film": {"5 nm": 76.3, "10 nm": 59.7, "20 nm": 50.9}, "line": {"5 nm": 104.0, "10 nm": 72.8, "20 nm": 57.3}}, "(110), with the current along [1-10]": {"film": {"5 nm": 18.9, "10 nm": 15.5, "20 nm": 13.8}, "line": {"5 nm": 23.2, "10 nm": 17.6, "20 nm": 14.8}}, "(110), with the current at right angles to [1-10]": {"film": {"5 nm": 71.2, "10 nm": 57.3, "20 nm": 49.9}, "line": {"5 nm": 103.0, "10 nm": 72.7, "20 nm": 57.3}}, "(101), with the current along [010]": {"film": {"5 nm": 21.8, "10 nm": 17.7, "20 nm": 15.6}, "line": {"5 nm": 27.8, "10 nm": 20.5, "20 nm": 17.0}}, "(101), with the current at right angles to [010]": {"film": {"5 nm": 63.6, "10 nm": 51.6, "20 nm": 45.4}, "line": {"5 nm": 94.6, "10 nm": 66.5, "20 nm": 52.5}}, "(011), with the current along [100]": {"film": {"5 nm": 13.3, "10 nm": 11.2, "20 nm": 10.1}, "line": {"5 nm": 15.8, "10 nm": 12.4, "20 nm": 10.7}}, "(011), with the current at right angles to [100]": {"film": {"5 nm": 63.3, "10 nm": 50.2, "20 nm": 43.5}, "line": {"5 nm": 86.9, "10 nm": 61.6, "20 nm": 49.2}}, "(111), with the current along [1-10]": {"film": {"5 nm": 18.8, "10 nm": 15.5, "20 nm": 13.8}, "line": {"5 nm": 23.2, "10 nm": 17.6, "20 nm": 14.8}}, "(111), with the current at right angles to [1-10]": {"film": {"5 nm": 66.9, "10 nm": 53.9, "20 nm": 47.1}, "line": {"5 nm": 97.4, "10 nm": 68.5, "20 nm": 54.1}}}, "mean_resistivity_of_a_10_nm_line": {"range_across_methods_as_percent_of_their_mean": 13.0, "over_copper's_in_the_same_functional": {"r²SCAN": 4.16, "PBEsol": 3.86, "RPBE": 4.08}}, "mean_resistivity_of_a_5_nm_line": {"range_across_methods_as_percent_of_their_mean": 11.0, "over_copper's_in_the_same_functional": {"r²SCAN": 3.18, "PBEsol": 2.95, "RPBE": 3.06}}, "run_times": ["r²SCAN relaxation of the crystal, with a search for lower electronic states, in the DFT code (3 atoms): 1,203 s on 32 vCPUs (Intel Xeon).", "PBEsol relaxation of the crystal, with a search for lower electronic states, in the DFT code (3 atoms): 207 s on 32 vCPUs (AMD EPYC).", "RPBE relaxation of the crystal, with a search for lower electronic states, in the DFT code (3 atoms): 234 s on 32 vCPUs (AMD EPYC).", "r²SCAN phonons and phonon-limited resistivity, in the DFT code (3 atoms): 2,845 s on 32 vCPUs (AMD EPYC).", "PBEsol phonons and phonon-limited resistivity, in the DFT code (3 atoms): 2,944 s on 32 vCPUs (Intel Xeon).", "RPBE phonons and phonon-limited resistivity, in the DFT code (3 atoms): 2,557 s on 32 vCPUs (AMD EPYC)."]}